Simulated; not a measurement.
{"formula": "CuInTe2", "space_group": "I-42d", "property": "point defect", "of": {"defect": "In on Cu's site"}, "method": {"name": "HSE06 supercell at one k-point, with the atoms held where r²SCAN+rVV10 left them after a search in PBEsol, and corrected for its size", "program": "VASP 6.6.1, with our DFT code for the band gap and the permittivities, our DFT code for the step to the valence-band top, and pydefect 0.10.1 for the correction", "known_error": "This sort of defect wasn't checked systematically, but donors' levels deeper than 0.1 eV were 0.3 eV from measured ones on average, and anion vacancies' 0.5 eV. Any check of this hybrid's levels against measurement, here or in the notes, used r²SCAN's step from the supercell's highest filled level to the valence-band top. None was repeated with the hybrid's own step, which is used here. That step is calculated in our DFT code, and is taken to be the same in VASP."}, "notes": ["Charges from +2 to 0 were calculated, in a supercell of 48 atoms whose images lie 11.6 Å apart. There, at one mean-value k-point, away from Γ, VASP relaxed eight defect structures with PBEsol, and then, with r²SCAN+rVV10, the best at each charge that the defect held. A relaxation stops, often at its first step in the second functional, once it is predicted to gain under 4 meV more in the first or 8 meV in the second, and that gain is counted. One that runs out of steps may have up to 50 meV left. The size correction (after Kumagai and Oba) uses a static permittivity of 12.0 to 12.4 by axis, from our DFT code's perturbation theory with r²SCAN. That functional gives this crystal a direct gap of only 0.48 eV, so the permittivity is a rough one, from a coarse k-mesh that avoids the points of high symmetry.", "Only the nearest neighbours are listed, so longer bonds may be left out.", "The remaining notes are on the crystal's structure and ground state.", "The ground state's two gaps alone don't show whether spin–orbit coupling has inverted the bands.", "r²SCAN+rVV10 puts Cu's and Ag's filled d levels too high, so such a compound's gap is typically 0.6 to 1.1 eV too narrow, and can close.", "With spin–orbit coupling a gap in r²SCAN+rVV10 is usually too narrow, unless the bands are inverted, so it needn't be nearer the real one than the gap without."], "caution": "Some of these results are doubtful; see the notes after them.", "values": {"host_band_gap_eV": 1.02, "stable_charges": [2, 0], "further_charges_may_be_stable": true, "transition_levels": [{"charges": "+2/0", "above_valence_band_eV": 0.81, "below_conduction_band_eV": 0.22}]}, "structure": {"cell": {"a": 6.197, "c": 12.416}, "sites": [["Cu", "4a", 0, 0, 0], ["In", "4b", 0, 0, 0.5], ["Te", "8d", 0.2157, 0.25, 0.125]], "relaxed_in": "r²SCAN+rVV10", "starting_structure": "a measured one from the Crystallography Open Database"}, "ground_state": {"method": "r²SCAN+rVV10", "program": "our DFT code", "energy_above_hull_meV_per_atom": 0, "magnetic_order": "none"}, "notes_on_the_results": {"notes": ["VASP then ran HSE06 on three of the defect's structures and on the perfect cell, with the atoms held. Those are the states that were stable in r²SCAN or might become so, and the hybrid hasn't tested any other charge. The valence-band top is the perfect cell's highest level, moved by HSE06's own step from its k-point to the true top, and the gap of 1.0 eV is HSE06's by our DFT code. These values leave out spin–orbit coupling, which narrows the ground state's gap by 0.18 eV. The step from the perfect cell's highest filled level to the valence-band top is 0.42 eV, by two HSE06 runs in our DFT code on r²SCAN+rVV10's structures: the perfect supercell at its one k-point, and the crystal's own cell on a k-mesh. Having only one k-point shifts that level, usually downwards through the exact exchange, and counting the step from it cancels that error.", "As the Fermi level rises through the gap, the defect's charge goes from +2 to 0. (+2/0) lies 0.81 eV above the valence-band top and 0.22 eV below the conduction-band bottom. It takes more than one electron at once (negative U), and there the charge +1 lies 0.15 eV higher. No negative state was found to be stable in the gap.", "Counting from the valence-band top, the study from r²SCAN+rVV10's energies, in the same gap, has (+2/0) at 0.77 eV.", "At a charge of +2, it has 4 Te at 2.78 Å, where Cu had 4 Te at 2.57 Å. At a charge of 0, it has 3 Te at 2.90 to 3.02 Å, 2 In at 3.06 to 3.26 Å and 1 Cu at 3.19 Å, where Cu had 4 Te at 2.57 Å, and lies 1.8 Å off the site.", "No run was made at a negative charge, since the search stops where PBEsol shows no level of the defect's own for more electrons, so such a state isn't ruled out."]}, "run_times": {"this_property": ["Our DFT code, r²SCAN single point, 2 runs (8 atoms): 7 s (36 k-points) and 10 s (144 k-points) on 4 vCPUs (AMD EPYC).", "Our DFT code, r²SCAN single point with band energies, 3 runs (8 atoms): from 9 s (75 k-points, bands at 4 k-points) to 18 s (5×5×5 k-mesh, bands at 61 k-points) on 4 vCPUs (AMD EPYC), summing to 38 s.", "Our DFT code, HSE06 single point with band energies (8 atoms, 75 k-points, bands at 1 k-point): 62 s on 16 vCPUs (AMD EPYC).", "Our DFT code, r²SCAN DFPT permittivity and Born charges with their ground state (8 atoms, 32 k-points): 6.4 min on 4 vCPUs (AMD EPYC).", "Our DFT code, r²SCAN DFPT Γ-point phonons with their ground state (8 atoms, 32 k-points): 18 min on 4 vCPUs (AMD EPYC).", "pydefect, finite-size charge corrections, 8 runs: 2 to 3 s each on 4 vCPUs (AMD EPYC), summing to 18 s.", "Our DFT code, HSE06 single point of the perfect supercell for the step to the valence-band top (48 atoms, 1 k-point): 17 s on 16 vCPUs (Intel Xeon).", "Our DFT code, HSE06 single point with band edges for the step to the valence-band top (8 atoms, 100 k-points): 18 s on 16 vCPUs (Intel Xeon).", "Its runs, timed or not, include those on the perfect crystal, and the semilocal search for the defect's structures."]}}